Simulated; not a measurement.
{"formula": "ScPdAl", "space_group": "Pnma", "property": "plasma frequency and Fermi velocity", "method": {"name": "r²SCAN", "program": "The DFT code and BoltzTraP2 26.3.1", "known_error": "In our tests on 28 metals, its plasma frequencies missed the measured ones by 13% in the median and were mostly too high, most of all in the magnets Fe and FeSn, at 1.7 and 2.6 times the measured."}, "notes": ["BoltzTraP2 interpolated the bands from 1144 irreducible k-points. The sums over the Fermi surface are at 300 K, without spin–orbit coupling. The plasma frequency is Drude's, unscreened. All electrons are taken to have one mean free path λ, which isn't calculated. Correlations that make electrons heavier are left out."], "structure": {"cell": {"a": 6.467, "b": 4.326, "c": 7.534}, "sites": [["Sc", "4c", 0.0281, 0.25, 0.1839], ["Pd", "4c", 0.2616, 0.25, 0.8851], ["Al", "4c", 0.1497, 0.25, 0.5618]], "relaxed_in": "r²SCAN", "starting_structure": "a calculated one from the Alexandria database"}, "values": {"plasma_frequency_eV": 3.77, "rms_fermi_velocity_1e5_m_per_s": 4.66, "resistivity_times_mean_free_path_1e-16_ohm_m2": 17.4, "lowest_plasma_frequency_eV": 2.76, "highest_plasma_frequency_eV": 4.26, "resistivity_times_mean_free_path_along_best_axis_1e-16_ohm_m2": 14.4, "resistivity_times_mean_free_path_along_worst_axis_1e-16_ohm_m2": 27.0}, "ground_state": {"method": "r²SCAN", "program": "dft", "energy_above_hull_meV_per_atom": 0, "magnetic_order": "none"}, "notes_on_the_results": {"notes": ["The plasma frequency is 4.26 eV along a, 4.09 along b and 2.76 along c, with a root mean square of 3.77. On their own k-mesh, these sums have 0.44 states per eV and atom at the Fermi level.", "The resistivity times λ is 14.4 × 10⁻¹⁶ Ω m² along b, 15.1 along a and 27.0 along c, with a harmonic mean of 17.4."]}, "run_times": {"this_property": ["r²SCAN single point with band energies, 7 runs (12 atoms, 224 k-points): from 8 s (bands at 75 k-points) to 26 s (bands at 1,144 k-points) on 16 vCPUs (AMD EPYC), summing to 1.8 min.", "BoltzTraP2, band interpolation and Boltzmann transport, 4 runs (12 atoms, 8 bands): from 5 s (75 irreducible k-points) to 11 s (1,144 irreducible k-points) on 4 vCPUs (AMD EPYC), summing to 27 s.", "Together these used 30 vCPU-minutes."]}}